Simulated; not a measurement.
{"formula": "Sr3Pd6Sn2", "space_group": "Im-3m", "property": "Mössbauer parameters", "of": {"nucleus": "119Sn"}, "method": {"name": "r²SCAN", "program": "dft", "known_error": "In our tests its isomer shifts missed 27 measured ones by 0.12 mm/s on average, and its splittings were typically a quarter off, and too large for tin(II)."}, "notes": ["The parameters are for atoms at rest. Velocities are for the γ ray of 23.87 keV. The splitting has the sign of eQVzz, for the excited level's tabulated quadrupole moment Q of −132 mb (Stone, IAEA, INDC(NDS)-0833, 2021).", "The isomer shift is against CaSnO₃ or SnO₂, from the density at the nucleus by a straight line that is fitted to the measured shifts of 27 sites. How well it ranks similar crystals hasn't been tested.", "Spin–orbit coupling is left out, which can move the gradients at and beside Sn. In our tests it moved some heavy elements' by next to nothing, and Bi's in Bi₂Se₃ by over half."], "structure": {"cell": {"a": 9.981}, "sites": [["Sr", "12e", 0.306, 0, 0], ["Pd", "24h", 0, 0.3241, 0.3241], ["Sn", "8c", 0.25, 0.25, 0.25]], "relaxed_in": "r²SCAN", "starting_structure": "a calculated one from the Alexandria database"}, "values": {"sites": {"Sn": {"isomer_shift_mm_per_s": 1.72, "quadrupole_splitting_mm_per_s": -0.72, "Vzz_1e21_V_per_m2": 8.68, "asymmetry": 0, "Vzz_axis": "along ⟨111⟩"}}}, "ground_state": {"method": "r²SCAN", "program": "dft", "energy_above_hull_meV_per_atom": 49, "magnetic_order": "none"}, "notes_on_the_results": {"notes": ["By Löwdin's projections, Sn's valence shell holds 1.30 s and 2.80 p electrons, of which the p orbital along the axis of Vzz holds 0.97 electrons, and the two across it 0.92 each on average. These counts move charge from anions to cations, so they compare only between sites with like neighbours, and to about 0.03 electron. In our tests an imbalance of under 0.2 electron followed the gradient poorly. In a few test crystals an s electron was worth about +3.6 mm/s of shift, and a p electron −0.4."]}, "run_times": {"this_property": ["r²SCAN single point with electric field gradients (22 atoms, 8×8×8 k-mesh): 27 s on 16 vCPUs (Intel Xeon).", "r²SCAN single point with electric field gradients (22 atoms, 6×6×6 k-mesh): 73 s on 4 vCPUs (Intel Xeon).", "r²SCAN single point (22 atoms, 6×6×6 k-mesh): 62 s on 4 vCPUs (Intel Xeon).", "Together these used 16 vCPU-minutes."]}}